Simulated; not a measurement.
{"formula": "Ru2Ir3Zn", "space_group": "P4/mmm", "property": "Mössbauer parameters", "of": {"nucleus": "99Ru"}, "method": {"name": "r²SCAN", "program": "dft", "known_error": "In our tests its isomer shifts missed 11 measured ones by 0.06 mm/s on average, of a range of 1.9."}, "notes": ["The parameters are for atoms at rest. Velocities are for the γ ray of 89.4 keV. The coupling is eQVzz, for the excited level's tabulated quadrupole moment Q of +231 mb (Stone, IAEA, INDC(NDS)-0833, 2021).", "The isomer shift is against Ru metal, from the density at the nucleus by a straight line that is fitted to the measured shifts of 11 sites. Four of those are complex ions, which we calculated in salts of our own choice. We haven't compared this nucleus's calculated couplings with measured ones.", "Spin–orbit coupling is left out, which can move the gradients at and beside Ir. In our tests it moved some heavy elements' by next to nothing, and Bi's in Bi₂Se₃ by over half."], "values": {"sites": {"Ru": {"isomer_shift_mm_per_s": -0.1, "quadrupole_coupling_mm_per_s": -0.23, "Vzz_1e21_V_per_m2": -2.93, "asymmetry": 0, "Vzz_axis": "along c"}}}, "structure": {"cell": {"a": 2.711, "c": 11.32}, "sites": [["Ru", "2g", 0, 0, 0.1704], ["Ir", "1c", 0.5, 0.5, 0], ["Ir", "2h", 0.5, 0.5, 0.3298], ["Zn", "1b", 0, 0, 0.5]], "relaxed_in": "r²SCAN", "starting_structure": "a calculated one from the Alexandria database"}, "ground_state": {"method": "r²SCAN", "program": "dft", "energy_above_hull_meV_per_atom": 24, "magnetic_order": "none"}, "notes_on_the_results": {"notes": ["By Löwdin's projections, Ru's d orbitals hold 7.19 electrons, and dxy + dx²−y² − (dxz + dyz)/2 − dz² is −0.02, with z along the axis of Vzz. These counts move charge from anions to cations, so they compare only between sites with like neighbours, and to about 0.03 electron. A positive imbalance makes Vzz more positive, but uneven p orbitals, which aren't counted, often outweigh it."]}, "run_times": {"this_property": ["r²SCAN single point with electric field gradients (6 atoms, 4,410 k-points): 12 s on 16 vCPUs (AMD EPYC).", "r²SCAN single point with electric field gradients (6 atoms, 2,312 k-points): 22 s on 4 vCPUs (AMD EPYC).", "r²SCAN single point (6 atoms, 972 k-points): 19 s on 4 vCPUs (AMD EPYC).", "Together these used 5.9 vCPU-minutes."]}}